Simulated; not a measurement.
{"material": "amorphous SiO₂/largely crystalline HfO₂ with an oxide layer of 50% Tb and 50% W", "family": "dipole layers between amorphous silica and largely crystalline hafnia", "design": {"dopant": "W", "codopant": "Tb", "share": 50}, "added_cations_1e14_per_cm2": {"Tb": 3.63, "W": 3.63}, "method": "Learned potentials made this structure. NEP89 quenched the two films, and PET-MAD relaxed them, and then, with every mass set to 25 u, melted the middle of the stack at 5000 K, held it at 3200 K for 4.5 ps, cooled it to 1400 K in 9 ps and then to 100 K, and relaxed it. r²SCAN in our DFT code at 500 eV (PAW, Γ point, dipole correction) then relaxed it for up to 12 steps, towards 0.12 eV/Å. Atoms tagged 0 stayed where the potentials put them, and those tagged 2 moved as one body. The undoped stacks' and crystalline oxides' values were calculated beforehand in our DFT code, with the same PAW files. A threshold shift is the vacuum step of a blank, which is the same stack with a layer of HfO₂, less this stack's. The learned potential is poor for open 4f shells, so it melted Y in place of Tb, and only the DFT relaxation tells the two apart. There Tb is trivalent, with its 4f electrons held in the core, so their levels are left out of the gap.", "check_against_measurements": "This method missed its check: for six elements, differences between mean shifts were 0.32 V off, where 0.25 was allowed and predicting no change gives 0.44. That supports a large change's direction, and not its size. The other quantities are unchecked. No measured shift was compared for Tb. No measured shift was compared for W.", "limits": "There is no silicon channel, gate metal or fixed charge, and the layer was put at the interface by hand. The potentials have no explicit long-range electrostatics. PET-MAD's energies favour large dipoles more than r²SCAN's do, so it probably exaggerates differences between layers. The slab's free faces can set its gap. The melt's height is fixed by an assumed volume for each oxide, which the added thickness mostly repeats.", "note": "This is one small glass. Its step scatters from glass to glass by 0.6 to 1.2 V, depending on the layer, so only the mean of many is a prediction. A state's shares are as our DFT code divides it among the atoms, and another division would give other shares.", "caution": "Some of these results are doubtful; see the notes after them.", "zero_of_the_shifts": "The blank only adds HfO₂ to HfO₂, which should shift nothing, yet its vacuum step lies 0.26 ± 0.05 V from that of the stack with no layer, for an unknown cause. So the zero of these shifts is unsure by about that much, and those from the blank were mostly more negative than the measured ones. This layer's mean shift is negative from the blank and positive from the stack with no layer, so the calculation doesn't show which way it moves a threshold.", "threshold_shift_of_all_cells_V": {"mean": -0.208, "standard_error": 0.063, "cells": 125, "mean_from_the_stack_with_no_layer": 0.048}, "r2SCAN": {"vacuum_step_hafnia_less_silica_eV": -1.417, "slab_gap_eV": 2.703, "highest_filled_state_shares": {"O": 0.94, "Si": 0.01, "Hf": 0.03, "Tb": 0.01, "W": 0.0}, "lowest_empty_state_shares": {"O": 0.4, "Si": 0.01, "Hf": 0.01, "Tb": 0.01, "W": 0.57}, "threshold_shift_V": 0.363, "largest_force_left_eV_per_angstrom": 0.079, "dopants": {"Tb": {"effective_coordination_number": 6.05, "oxygen_bond_angstrom": 2.289, "share_of_its_oxygens_on_Si": 0.29, "share_of_its_oxygens_on_Hf": 0.48}, "W": {"effective_coordination_number": 4.2, "oxygen_bond_angstrom": 1.804, "share_of_its_oxygens_on_Si": 0.18, "share_of_its_oxygens_on_Hf": 0.29}}, "Si_O_Si_bridges": 46, "oxygens_on_one_Si": 5, "O_O_bonds": 0}, "structure_from_the_learned_potentials": {"cell_angstrom": [10.5, 10.5, 30.0], "elements": "O Si O O O Si Si Si Si O O Si O O Si O O Si O O O Si O O O O O Si Si Si O O O O O Si O Si O Si O O O Si Si O O O Si Si O O Si O Si O O O O O O Si O O Si O O O O O O Si Hf O O Hf O Hf O Hf O O Hf O Hf O O O O O Hf Hf Hf O O Hf O O O Hf O Hf O Hf O O O O Hf Hf Hf Hf O Hf O O O Hf O O O O O Hf O Hf O O O O Hf O O O O Hf O O O O O Hf O O O Tb O W O O O O O O O O O Tb Tb O O O W O O W O O Tb W", "tags": "00010110100001111010110111100011010001011100000110011110100001100101011122221121112222111111222122112222111122111222211221212211111221112122221111111111111111111111111111", "positions_angstrom": [[9.705, 2.914, 5.274], [5.353, 4.503, 6.684], [2.316, 9.972, 5.798], [5.773, 3.626, 10.634], [0.91, 6.389, 7.614], [10.004, 5.893, 11.404], [2.511, 8.988, 13.921], [0.956, 6.766, 6.015], [2.794, 7.498, 11.457], [6.154, 0.969, 7.88], [7.594, 1.298, 5.712], [10.492, 2.656, 8.424], [0.578, 3.699, 7.328], [3.927, 8.618, 11.378], [4.452, 2.638, 10.734], [1.831, 7.344, 10.09], [2.452, 10.45, 10.254], [9.18, 1.547, 6.05], [5.134, 10.291, 10.224], [6.654, 5.392, 6.305], [10.488, 9.85, 10.315], [9.456, 8.86, 11.109], [1.204, 1.643, 8.802], [8.581, 1.991, 12.04], [6.175, 8.981, 16.275], [4.232, 1.393, 11.825], [0.612, 2.57, 12.231], [7.882, 5.614, 7.31], [3.874, 9.891, 6.335], [2.011, 6.292, 8.8], [1.016, 5.305, 11.653], [6.653, 6.134, 10.113], [5.508, 2.968, 6.167], [3.487, 6.017, 11.508], [10.183, 0.298, 5.7], [0.75, 9.684, 6.264], [4.953, 0.424, 5.632], [8.0, 6.939, 9.58], [9.308, 1.839, 7.649], [2.442, 4.881, 11.029], [8.756, 9.776, 12.234], [3.165, 3.475, 11.394], [0.666, 5.363, 5.192], [6.073, 1.426, 6.314], [3.725, 6.947, 6.497], [9.153, 5.271, 6.466], [5.13, 4.514, 8.305], [2.198, 4.82, 9.422], [9.753, 3.066, 11.535], [10.303, 4.247, 6.007], [4.221, 5.457, 6.04], [9.902, 3.125, 9.888], [1.132, 0.028, 9.292], [6.191, 8.148, 13.482], [6.294, 4.665, 9.454], [3.804, 10.355, 7.899], [9.207, 4.573, 11.985], [2.442, 7.147, 5.561], [4.506, 8.368, 6.26], [0.769, 9.697, 7.897], [0.193, 8.203, 5.798], [3.756, 10.254, 11.265], [8.204, 8.413, 10.174], [7.91, 7.113, 7.961], [4.909, 0.551, 8.849], [7.923, 8.77, 19.054], [7.689, 4.542, 8.532], [4.251, 2.012, 9.281], [3.37, 6.848, 8.094], [2.023, 7.826, 12.857], [9.384, 6.102, 9.908], [8.592, 0.684, 12.968], [0.891, 6.559, 24.37], [0.883, 2.557, 22.802], [0.891, 5.082, 22.986], [4.389, 1.305, 24.382], [6.908, 2.584, 16.207], [2.587, 10.232, 19.312], [2.641, 5.409, 24.802], [0.811, 2.325, 20.645], [4.954, 8.652, 18.976], [6.216, 8.964, 21.144], [6.139, 3.969, 23.276], [6.141, 0.157, 24.808], [0.888, 1.302, 24.382], [7.887, 10.336, 22.988], [4.441, 0.705, 19.156], [0.571, 4.446, 15.593], [2.744, 8.972, 20.954], [2.692, 4.028, 17.421], [5.972, 5.118, 19.08], [4.424, 2.256, 20.675], [7.89, 6.558, 24.372], [4.386, 7.806, 22.794], [0.889, 10.337, 22.98], [9.912, 5.274, 18.881], [2.638, 2.599, 24.756], [7.884, 2.559, 22.796], [6.264, 1.154, 20.848], [9.679, 10.16, 19.358], [6.142, 7.848, 24.75], [7.889, 1.307, 24.38], [4.39, 10.334, 22.993], [2.639, 3.967, 23.28], [0.875, 0.859, 19.073], [9.477, 1.188, 20.67], [2.635, 3.686, 21.162], [9.79, 6.437, 20.668], [6.139, 9.22, 23.278], [9.638, 9.223, 23.266], [6.196, 10.163, 19.481], [2.679, 4.831, 19.478], [9.864, 0.709, 14.004], [4.39, 6.553, 24.377], [2.633, 7.851, 24.747], [9.632, 2.603, 24.758], [7.885, 7.808, 22.787], [1.01, 7.491, 20.699], [2.743, 9.111, 17.63], [9.64, 5.414, 24.8], [4.389, 5.082, 22.987], [9.147, 3.904, 17.498], [9.64, 7.854, 24.737], [4.412, 7.531, 20.621], [4.386, 2.555, 22.797], [2.638, 9.22, 23.272], [1.247, 6.295, 18.882], [0.841, 3.787, 19.282], [9.513, 3.693, 21.105], [4.152, 6.225, 18.971], [7.957, 7.455, 20.694], [9.641, 0.159, 24.798], [6.14, 5.407, 24.8], [9.539, 8.99, 21.11], [2.682, 6.378, 20.986], [7.828, 2.533, 20.747], [2.635, 0.157, 24.801], [6.105, 6.417, 20.714], [7.889, 5.086, 22.985], [0.892, 7.808, 22.784], [6.136, 2.6, 24.751], [9.638, 3.971, 23.281], [6.176, 3.73, 21.197], [10.209, 9.756, 17.048], [2.825, 10.316, 12.933], [4.324, 7.766, 16.904], [3.689, 8.652, 14.917], [0.192, 0.356, 15.604], [9.484, 1.536, 16.422], [8.43, 8.346, 15.092], [2.614, 1.25, 20.822], [7.179, 3.27, 18.9], [4.44, 3.688, 19.278], [7.906, 0.809, 18.523], [9.752, 6.604, 17.342], [6.055, 6.136, 17.286], [2.556, 6.451, 16.09], [2.387, 2.067, 13.223], [1.0, 7.885, 17.087], [7.93, 5.971, 19.13], [3.072, 3.756, 14.479], [9.938, 7.471, 11.898], [6.942, 9.156, 14.623], [1.131, 9.286, 14.892], [0.743, 8.822, 19.218], [8.11, 2.435, 17.4], [7.279, 0.392, 13.93], [1.621, 1.356, 15.498], [7.79, 7.383, 17.238], [2.255, 4.651, 15.827]]}, "structure_after_r2SCAN": {"cell_angstrom": [10.5, 10.5, 30.0], "elements": "O Si O O O Si Si Si Si O O Si O O Si O O Si O O O Si O O O O O Si Si Si O O O O O Si O Si O Si O O O Si Si O O O Si Si O O Si O Si O O O O O O Si O O Si O O O O O O Si Hf O O Hf O Hf O Hf O O Hf O Hf O O O O O Hf Hf Hf O O Hf O O O Hf O Hf O Hf O O O O Hf Hf Hf Hf O Hf O O O Hf O O O O O Hf O Hf O O O O Hf O O O O Hf O O O O O Hf O O O Tb O W O O O O O O O O O Tb Tb O O O W O O W O O Tb W", "tags": "00010110100001111010110111100011010001011100000110011110100001100101011122221121112222111111222122112222111122111222211221212211111221112122221111111111111111111111111111", "positions_angstrom": [[9.705, 2.914, 5.274], [5.353, 4.503, 6.684], [2.316, 9.972, 5.798], [5.817, 3.627, 10.614], [0.91, 6.389, 7.614], [10.042, 5.972, 11.399], [2.606, 9.034, 13.793], [0.956, 6.766, 6.015], [2.834, 7.508, 11.401], [6.154, 0.969, 7.88], [7.594, 1.298, 5.712], [10.492, 2.656, 8.424], [0.578, 3.699, 7.328], [3.957, 8.628, 11.317], [4.492, 2.655, 10.703], [1.841, 7.366, 10.062], [2.474, 10.458, 10.209], [9.18, 1.547, 6.05], [5.166, 10.304, 10.217], [6.654, 5.392, 6.305], [10.491, 9.901, 10.322], [9.449, 8.905, 11.084], [1.204, 1.643, 8.802], [8.67, 2.07, 11.939], [6.398, 9.065, 15.954], [4.285, 1.421, 11.789], [0.694, 2.717, 12.12], [7.882, 5.614, 7.31], [3.874, 9.891, 6.335], [2.011, 6.292, 8.8], [1.056, 5.393, 11.653], [6.665, 6.149, 10.105], [5.508, 2.968, 6.167], [3.527, 6.03, 11.453], [10.183, 0.298, 5.7], [0.75, 9.684, 6.264], [4.953, 0.424, 5.632], [8.008, 6.963, 9.576], [9.308, 1.839, 7.649], [2.459, 4.897, 11.018], [8.709, 9.828, 12.198], [3.21, 3.5, 11.341], [0.666, 5.363, 5.192], [6.073, 1.426, 6.314], [3.725, 6.947, 6.497], [9.153, 5.271, 6.466], [5.13, 4.514, 8.305], [2.178, 4.822, 9.42], [9.81, 3.178, 11.472], [10.303, 4.247, 6.007], [4.221, 5.457, 6.04], [9.912, 3.22, 9.836], [1.142, 0.036, 9.28], [6.345, 8.324, 13.176], [6.303, 4.682, 9.446], [3.804, 10.355, 7.899], [9.244, 4.654, 11.97], [2.442, 7.147, 5.561], [4.506, 8.368, 6.26], [0.769, 9.697, 7.897], [0.193, 8.203, 5.798], [3.772, 10.266, 11.229], [8.205, 8.446, 10.154], [7.91, 7.113, 7.961], [4.909, 0.551, 8.849], [8.098, 8.927, 18.725], [7.689, 4.542, 8.532], [4.255, 2.018, 9.26], [3.37, 6.848, 8.094], [2.068, 7.838, 12.802], [9.411, 6.158, 9.904], [8.744, 0.787, 12.877], [1.06, 6.777, 24.028], [1.051, 2.775, 22.46], [1.06, 5.3, 22.644], [4.558, 1.523, 24.04], [7.069, 2.92, 15.855], [2.731, 10.415, 18.981], [2.809, 5.627, 24.46], [0.982, 2.494, 20.308], [5.169, 8.816, 18.631], [6.374, 9.176, 20.809], [6.307, 4.187, 22.934], [6.31, 0.375, 24.466], [1.056, 1.52, 24.04], [8.056, 10.554, 22.646], [4.593, 0.873, 18.845], [0.714, 4.557, 15.268], [2.92, 9.16, 20.622], [2.836, 4.182, 17.119], [6.138, 5.28, 18.799], [4.585, 2.426, 20.346], [8.058, 6.776, 24.031], [4.554, 8.024, 22.452], [1.058, 10.555, 22.638], [10.087, 5.414, 18.664], [2.806, 2.817, 24.414], [8.053, 2.777, 22.454], [6.439, 1.359, 20.494], [9.82, 10.332, 19.04], [6.31, 8.066, 24.408], [8.057, 1.525, 24.038], [4.559, 10.552, 22.651], [2.808, 4.185, 22.938], [1.029, 1.042, 18.724], [9.625, 1.412, 20.303], [2.815, 3.865, 20.835], [9.967, 6.666, 20.377], [6.307, 9.438, 22.936], [9.807, 9.441, 22.924], [6.364, 10.349, 19.136], [2.862, 5.006, 19.16], [10.16, 0.735, 13.714], [4.558, 6.771, 24.035], [2.801, 8.069, 24.405], [9.8, 2.821, 24.416], [8.053, 8.026, 22.445], [1.219, 7.669, 20.385], [2.922, 9.242, 17.364], [9.809, 5.632, 24.458], [4.557, 5.3, 22.645], [9.343, 4.013, 17.268], [9.808, 8.072, 24.395], [4.593, 7.731, 20.291], [4.554, 2.773, 22.455], [2.806, 9.438, 22.93], [1.427, 6.464, 18.618], [1.042, 3.949, 18.969], [9.66, 3.937, 20.715], [4.32, 6.404, 18.653], [8.121, 7.64, 20.375], [9.809, 0.377, 24.456], [6.308, 5.625, 24.459], [9.672, 9.218, 20.785], [2.883, 6.558, 20.692], [7.988, 2.742, 20.416], [2.803, 0.375, 24.459], [6.268, 6.622, 20.409], [8.057, 5.304, 22.643], [1.06, 8.026, 22.442], [6.305, 2.818, 24.409], [9.806, 4.189, 22.939], [6.348, 3.949, 20.849], [10.26, 9.883, 16.82], [2.853, 10.351, 12.797], [4.515, 7.868, 16.62], [3.871, 8.757, 14.683], [0.316, 0.476, 15.422], [9.577, 1.689, 16.055], [8.644, 8.326, 14.785], [2.766, 1.429, 20.5], [7.283, 3.421, 18.558], [4.603, 3.85, 18.952], [8.027, 0.976, 18.143], [9.938, 6.685, 17.088], [6.238, 6.232, 16.992], [2.682, 6.601, 15.782], [2.446, 2.121, 13.139], [1.148, 8.018, 16.82], [8.098, 6.099, 18.867], [3.24, 3.896, 14.216], [9.949, 7.542, 11.893], [7.197, 9.233, 14.331], [1.275, 9.366, 14.778], [0.906, 9.015, 18.927], [8.224, 2.634, 17.069], [7.511, 0.578, 13.933], [1.767, 1.455, 15.39], [7.98, 7.481, 16.928], [2.39, 4.804, 15.53]]}, "notes_on_the_results": {"known_limit": "Where our DFT code holds a lanthanide's 4f shell in the core, it uses pslibrary's PAW files with an added f projector. That projector was set by agreement with VASP, so a repeat in VASP isn't wholly independent. "}, "run_times": ["melt and quench of 2 cells with the learned potential PET-MAD, 64 runs (170 atoms): 2,822 to 5,839 s each on 4 vCPUs (AMD EPYC, Intel Xeon).", "r²SCAN relaxation in our DFT code, 128 runs (170 atoms): 163 to 1,241 s each on 16 vCPUs (AMD EPYC, Intel Xeon).", "HSE06 single point in our DFT code, 3 runs (170 atoms): 606 to 1,069 s each on 16 vCPUs (AMD EPYC, Intel Xeon)."]}